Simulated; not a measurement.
{"title": "Diffusion of Hf through W, by vacancies", "series": ["Guests in W, on the host's site", "Hf in elemental metals, on the host's site"], "method": "Plane-wave PAW DFT in our DFT code, in a neutral periodic cell of the ideal crystal, of fixed size, at 0 K, with no zero-point energy or spin–orbit coupling. The learned potential PET-OMat-S 1.0 proposed starting structures, and gives none of the values. r²SCAN relaxed them with quicker settings: a 2×2×2 k-mesh, a smearing of 0.2 eV, coarser grids, larger cores for a host's late metals, and plane waves that fade out around 390 eV. r²SCAN's energies are single points at those structures, on a 5×5×5 mesh (interpolated from a coarser one) with that cutoff at 390 eV and a search for lower electronic and magnetic states, and are extrapolated from a smearing of 0.1 eV to none. PBEsol, RPBE and optB86b-vdW gave single points on the coarse mesh, with spin only where r²SCAN has moments and with those structures stretched to each one's own lattice, and take r²SCAN's correction for the mesh.", "search": "The potential found 6 forms and tried 17 paths between them. r²SCAN then made 4 relaxations, screened the saddles that could matter by single points, and made 2 climbing-image elastic bands, from bent starts. No saddle's vibrations were calculated. The search allows one vacancy, within 5.0 Å of the guest, and at most one host atom on a wrong site, so it leaves out clusters of vacancies. This is diffusion through the perfect lattice, while in a real film grain boundaries are often much faster.", "definitions": "The migration barrier is the highest saddle of the lowest path found on which the guest can travel without end, over the defect's lowest form. The pair has to travel as a whole, so the vacancy must also get round the guest, or leave it and come back. A binding energy is positive where the two attract. The activation energies are the highest saddle over the lone guest on its site, with and without the cost of making the vacancy, and hold at low temperature while few guests are paired. But where a vacancy costs less than the binding energy, most guests on these sites are paired in equilibrium, so the one with equilibrium vacancies counts from the pair, and equals the migration barrier. Clusters aren't allowed for. A guest that prefers another sort of site has to pay that difference too. A removed host atom joins the host. A relaxation volume is by how much the defect would swell a free crystal, and directions are on the conventional cell's three axes.", "known_errors": "Against measurements, the main method's activation energies were 7% off on average (0.23 eV, and at worst 32% too low, for Pt in Pt) for self-diffusion in 9 metals, and 6% off on average (0.22 eV, and at worst 17% too high, for Al in Zr) for 14 solutes in Ni, W, Ti and Zr. Differences between guests in one host were off by 0.28 eV, which is 74% of their mean size, and 10 of the 11 over 0.3 eV had the right sign. That misses our mark for the differences. The barrier wasn't checked apart from the other terms. In tests, a final mesh 1.6 times as dense moved 9 barriers by 0.01 eV on average (0.4% of their size, and 0.03 eV at most), and 21 vacancies' formation energies by 0.03 eV on average (1.4% of their size, and 0.13 eV at most). Cells of twice the size moved 14 barriers by 0.09 eV on average (3.0% of their size, and 0.39 eV at most), and 12 vacancies' formation energies by 0.07 eV on average (2.3% of their size, and 0.29 eV at most). VASP in our DFT code's place moved 7 barriers by 0.01 eV on average (0.3% of their size, and 0.02 eV at most), and 4 vacancies' formation energies by 0.01 eV on average (0.3% of their size, and 0.02 eV at most). The search can miss a lower path or form. Of 53 routes that a test searched again, twice as hard and with other potentials, 4 ended with a saddle or a resting form over 0.1 eV lower, and 2 with one that much higher, by up to 23% of the barrier. Binding energies are less sure in proportion. The denser mesh moved 7 of them by 0.03 eV on average (9% of their size, and 0.06 eV at most), and the larger cells moved 10 by 0.04 eV (10%, and 0.14 eV at most).", "host": {"name": "W", "structure": "body-centred cubic", "space_group": "Im-3m (229)", "r²SCAN lattice constants, Å": [3.169, 3.169, 3.169], "r²SCAN bulk modulus, GPa": 319, "supercell": "108 sites, at least 13.44 Å from their images"}, "values": {"migration barrier, eV": {"r²SCAN": 1.91, "PBEsol": 1.79, "RPBE": 1.7, "optB86b-vdW": 1.75}, "vacancy's formation energy, eV": {"r²SCAN": 3.61, "PBEsol": 3.41, "RPBE": 3.24, "optB86b-vdW": 3.27}, "activation energy with equilibrium vacancies, eV": {"r²SCAN": 5.41, "PBEsol": 5.13, "RPBE": 4.84, "optB86b-vdW": 4.97}, "binding energy of the lowest pair, eV": {"r²SCAN": 0.11, "PBEsol": 0.07, "RPBE": 0.11, "optB86b-vdW": 0.06}, "activation energy at a fixed concentration of vacancies, eV": {"r²SCAN": 1.8, "PBEsol": 1.71, "RPBE": 1.6, "optB86b-vdW": 1.69}, "r²SCAN binding energy of a pair 4.48 Å apart, partly with the quicker settings, eV": -0.04, "the path's highest hop that moves the guest": {"in which": "the guest moves 2.4 Å", "its top over the lowest pair, eV": {"r²SCAN": 1.17, "PBEsol": 1.13, "RPBE": 1.04, "optB86b-vdW": 1.13}}, "directions": "That barrier is for travel in all three dimensions.", "agreement": "r²SCAN, PBEsol, RPBE and optB86b-vdW put the migration barrier from 1.70 to 1.91 eV, a spread of 11% of r²SCAN's value."}, "rates": {"about": "Each is log₁₀ of a rate in s⁻¹, as ν exp(−E/kT) with that functional's energy. ν is 2.6 THz, the frequency in a sine-shaped well of the limiting hop's r²SCAN height, length and mass. That leaves out the entropy and the number of equivalent hops, which can add two or more decades, and an error of 0.1 eV is 0.75 decades at 400 °C.", "one pair's passages over the highest saddle": {"100 °C": {"r²SCAN": -13.4, "PBEsol": -11.7, "RPBE": -10.6, "optB86b-vdW": -11.3}, "400 °C": {"r²SCAN": -1.9, "PBEsol": -1.0, "RPBE": -0.3, "optB86b-vdW": -0.7}, "800 °C": {"r²SCAN": 3.5, "PBEsol": 4.0, "RPBE": 4.4, "optB86b-vdW": 4.2}}, "one guest atom's, with equilibrium vacancies": {"100 °C": {"r²SCAN": -60.6, "PBEsol": -56.8, "RPBE": -52.9, "optB86b-vdW": -54.7}, "400 °C": {"r²SCAN": -28.1, "PBEsol": -26.0, "RPBE": -23.8, "optB86b-vdW": -24.8}, "800 °C": {"r²SCAN": -13.0, "PBEsol": -11.7, "RPBE": -10.3, "optB86b-vdW": -10.9}}}, "the lowest form, in r²SCAN": {"form": "The guest is on a site of W, 0.17 Å from its centre. Empty site: W (2.6 Å from the guest).", "guest's nearest atoms' distances, Å": {"W": [2.76, 2.76, 2.76, 2.83, 2.83, 2.83, 2.93, 3.09, 3.09, 3.09, 3.26, 3.26, 3.26]}, "guest's Bader charge, e": 1.36, "guest's Bader volume, Å³": 13.2, "guest's moment, μB": 0.0, "relaxation volume, Å³": -1.1, "atoms around the guest (x y z from it, Å)": "W -1.53 -1.53 1.71; W -1.53 1.71 -1.53; W 1.71 -1.53 -1.53; W 1.69 -1.51 1.69; W 1.69 1.69 -1.51; W -1.51 1.69 1.69; W 1.69 1.69 1.69; W -3.08 0.10 0.10; W 0.10 0.10 -3.08; W 0.10 -3.08 0.10; W 0.10 0.10 3.26; W 0.10 3.26 0.10; W 3.26 0.10 0.10"}, "the highest saddle, in r²SCAN": {"on a hop in which": "an atom of W moves 2.66 Å", "that atom's nearest atoms' distances, Å": {"W": [2.66, 2.67, 2.67, 2.72, 2.72, 2.73, 3.21, 3.22], "Hf": [3.16]}, "guest's nearest atoms' distances, Å": {"W": [2.76, 2.77, 2.77, 2.81, 2.81, 2.81, 2.86, 3.12, 3.16, 3.16, 3.17, 3.21, 3.22, 3.22]}, "guest's Bader charge, e": 1.33, "guest's Bader volume, Å³": 12.7, "guest's moment, μB": 0.0, "relaxation volume, Å³": -0.5, "atoms around the guest (x y z from it, Å)": "W -1.56 -1.66 -1.56; W -1.57 1.57 1.65; W 1.65 1.57 -1.57; W -1.55 -1.65 1.66; W 1.66 -1.65 -1.55; W 1.65 1.56 1.65; W 1.66 -1.64 1.66; W 0.04 3.12 0.04; W -2.13 0.95 -2.14; W -3.16 -0.07 0.11; W 0.11 -0.08 -3.16; W 0.05 -3.21 0.05; W 0.06 -0.04 3.22; W 3.22 -0.04 0.05"}, "path": {"about": "Energies here are r²SCAN's with the quicker settings, over form A, which is the lowest with the final ones. These hops can be repeated without end, and each round advances the guest by 0.91 Å along [1 1 -1] on average.", "forms": {"A": {"energy, eV": 0.0, "form": "The guest is on a site of W, 0.17 Å from its centre. Empty site: W (2.6 Å from the guest)."}, "B": {"energy, eV": 0.15, "form": "The guest is on a site of W, 0.01 Å from its centre. Empty site: W (4.5 Å from the guest)."}}, "hops": [{"from": "A", "to": "B", "in which": "an atom of W moves 2.66 Å", "top, eV": 1.87}, {"from": "B", "to": "A", "in which": "an atom of W moves 2.66 Å", "top, eV": 1.87}, {"from": "A", "to": "A", "in which": "the guest moves 2.4 Å", "top, eV": 1.16}]}, "run_times": ["r²SCAN relaxation of the perfect supercell, in our DFT code (108 atoms): 88 s on 16 vCPUs (AMD EPYC).", "r²SCAN single points at the full cutoff, on the fine mesh with a search for lower electronic states, and on the coarse mesh, in our DFT code, 2 runs (107 to 108 atoms): 677 to 700 s each on 16 vCPUs (AMD EPYC).", "single points in PBEsol, RPBE, optB86b-vdW, in our DFT code, 2 runs (107 to 108 atoms): 167 to 211 s each on 8 vCPUs (AMD EPYC).", "relaxations of a reference crystal or molecule in each functional, in our DFT code, 4 runs (1 to 2 atoms): 4 to 14 s each on 8 vCPUs (AMD EPYC).", "a search for forms and paths with the learned potential PET-OMat-S 1.0, which only proposes structures (107 atoms): 147 s on 8 vCPUs (AMD EPYC).", "a stretch of the search for the lowest path, which is many r²SCAN relaxations and elastic bands, in our DFT code (107 atoms): 68 s on one H100.", "r²SCAN single points at the full cutoff, on the fine mesh with a search for lower electronic states, and on the coarse mesh, in our DFT code, 4 runs (107 to 108 atoms): 40 to 56 s each on one H100.", "single points in PBEsol, RPBE, optB86b-vdW, in our DFT code, 2 runs (107 to 108 atoms): 11 to 24 s each on one H100.", "a search for single sites' forms with the learned potential PET-OMat-S 1.0, which only proposes structures, 2 runs (107 to 108 atoms): 34 to 94 s each on 4 vCPUs (AMD EPYC, Intel Xeon).", "r²SCAN relaxations of one site, in our DFT code, 2 runs (107 to 108 atoms): 105 to 191 s each on 8 vCPUs (AMD EPYC, Intel Xeon)."]}